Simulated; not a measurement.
{"formula": "MgZr2In3", "space_group": "Cmmm", "property": "plasma frequency and Fermi velocity", "method": {"name": "r²SCAN", "program": "The DFT code and BoltzTraP2 26.3.1", "known_error": "In our tests on 28 metals, its plasma frequencies missed the measured ones by 13% in the median and were mostly too high, most of all in the magnets Fe and FeSn, at 1.7 and 2.6 times the measured."}, "notes": ["BoltzTraP2 interpolated the bands from 285 irreducible k-points. The sums over the Fermi surface are at 300 K, without spin–orbit coupling. The plasma frequency is Drude's, unscreened. All electrons are taken to have one mean free path λ, which isn't calculated. Correlations that make electrons heavier are left out."], "values": {"plasma_frequency_eV": 4.19, "rms_fermi_velocity_1e5_m_per_s": 6.2, "resistivity_times_mean_free_path_1e-16_ohm_m2": 18.2, "lowest_plasma_frequency_eV": 3.63, "highest_plasma_frequency_eV": 4.9, "resistivity_times_mean_free_path_along_best_axis_1e-16_ohm_m2": 13.0, "resistivity_times_mean_free_path_along_worst_axis_1e-16_ohm_m2": 24.1}, "structure": {"cell": {"a": 4.235, "b": 13.769, "c": 4.479}, "sites": [["Mg", "2a", 0, 0, 0], ["Zr", "4j", 0, 0.161, 0.5], ["In", "2c", 0.5, 0, 0.5], ["In", "4i", 0, 0.3293, 0]], "relaxed_in": "r²SCAN", "starting_structure": "a calculated one from the Alexandria database"}, "ground_state": {"method": "r²SCAN", "program": "dft", "energy_above_hull_meV_per_atom": 0, "magnetic_order": "none"}, "notes_on_the_results": {"notes": ["The plasma frequency is 4.90 eV along a, 3.95 along b and 3.63 along c, with a root mean square of 4.19. On their own k-mesh, these sums have 0.38 states per eV and atom at the Fermi level.", "The resistivity times λ is 13.0 × 10⁻¹⁶ Ω m² along a, 21.5 along b and 24.1 along c, with a harmonic mean of 18.2."]}, "run_times": {"this_property": ["r²SCAN single point with band energies (6 atoms, 324 k-points, bands at 116 k-points): 13 s on 4 vCPUs (AMD EPYC).", "r²SCAN single point with band energies, 2 runs (6 atoms, 324 k-points): 9 s (bands at 320 k-points) and 10 s (bands at 285 k-points) on 16 vCPUs (AMD EPYC).", "BoltzTraP2, band interpolation and Boltzmann transport, 2 runs (6 atoms, 4 bands): 5 s (116 irreducible k-points) and 5 s (285 irreducible k-points) on 4 vCPUs (AMD EPYC).", "Together these used 6.6 vCPU-minutes."]}}